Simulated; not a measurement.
{"property": "capture of carriers at a defect's level", "host": "Hf₀.₅Zr₀.₅O₂ in hafnia's polar orthorhombic form, with Hf and Zr in alternate (001) planes", "formula": "HfZrO4", "space_group": "Pc", "defect": "Al on a site of Hf next to Ta on a site of Hf", "symbol": "Al_Hf–Ta_Hf", "level": "(-1/-2)", "method": "Every value is calculated by DFT, and not measured, in our plane-wave PAW DFT code. Each is under its method's name: the screened hybrid HSE06; DD-r²SCAN, which is r²SCAN with a share of 1/ε∞ = 0.205 of unscreened exact exchange; the middle-range hybrid HISS; or plain r²SCAN, whose gap is too narrow. The cell has 144 sites, on r²SCAN's lattice, with one mean-value k-point and smooth cutoffs centred on 510 eV (HSE06 and HISS) and 540 eV (DD-r²SCAN and r²SCAN). Each charge's start came from a search of many sites, shapes and spins in r²SCAN and HSE06, on an earlier build. HSE06 relaxed those starts. To find two states that a downhill path joins, one charge's structure is then given the other charge and relaxed. Each method relaxed both states at those spins, and followed each along the line through the minima, with closed shells kept unpolarised. Lower electronic states were searched for at both minima's structures, and not at the other points. The points take a looser SCF tolerance than the default, which moved a test's energy by under 0.2 meV. Where the carrier leaves its orbital on the defect, the difference of the two curves is extended as a straight line. Levels have Kumagai and Oba's correction (Phys. Rev. B 89, 195205), and count from that method's own band edges. The ions beyond the cell are added, as a second vibration that a point charge displaces, to the relaxation energies, Huang–Rhys factors, light, barriers and cross-sections. Cross-sections follow Alkauskas, Yan and Van de Walle (Phys. Rev. B 90, 075202), on each method's anharmonic curves. All take HSE06's electron–phonon coupling with the bands within 26 meV of the edge, uncorrected for the cell's charge, and a point charge's Sommerfeld factor at HSE06's harmonic mean mass. That analysis is by our own code. There is no spin–orbit coupling, dispersion term, vibrational entropy or narrowing of the gap by vibrations.", "lab_check": {"result": "This kind missed most of the marks that were set before it was compared with measurements. Only its levels passed. The figures are HSE06's, mostly for Si, Ge and GaN, and no gate oxide or silicon nitride was checked.", "levels": "Passed in HSE06 and DD-r²SCAN, and missed in the other two. 55 of 57 were found, and missed by 0.13 eV on average (10% of the gap), and by up to 0.67. DD-r²SCAN's missed by 0.13, HISS's by 0.18 and r²SCAN's by 0.28. Differences within a host missed by 0.14 eV, which is 90% of their mean size, though those over 0.2 eV had the right sign in 93% of pairs. The only three in oxides (Ga₂O₃ and ZnO) were all about 0.4 eV too shallow (34 to 71% of their depth). HSE06's gaps of GaN and AlN are 8% too narrow, and the other hybrids' 5 to 16% too wide. Oxides' gaps may be further off.", "relaxation_energies": "Missed. 20 were too large by 0.17 eV on average (53% of the measured mean), as an offset and not a factor, and the other hybrids' were larger still. In GaN about 0.07 eV of that comes from how the measured ones are defined. Changes within a host were good to 28%, and those over 0.1 eV had the right sign in 96% of pairs. Ten phonon energies were 37% too low, largely as they leave out the ions beyond the cell.", "light": "Missed. All 16 energies were too low, by 0.45 eV on average (17%; DD-r²SCAN's missed by 12% and HISS's by 11%) and by up to 1.3 in ZnO, though changes over 0.2 eV within a host all had the right sign. Ten widths in GaN were within 11% on average, but their order was unreliable.", "cross_sections": "Missed badly. 30 of 44 got a value. The 16 that release under three times their relaxation energy were off by a median factor of 10, and by up to 10⁵. The other 14 were off by a median factor of about 6,000, and by up to 10¹⁰ or more, nearly all too low, as were all 7 at attractive centres.", "barriers": "Missed. The cross-sections' own had a value for only 11, which missed by 0.02 eV on average, or as much as their size. Of the 16 classical barriers on the curves, 8 were under 0.1 eV, and the rest were 0.12 to 2.3 eV. So a high barrier or a small cross-section here doesn't show that the real capture is slow."}, "known_error": "A random sample, of 69 levels of 25 defects, was repeated in HSE06 in a cell about twice as large, at one k-point. In gaps over 2 eV the levels moved by 0.3% of the gap on average, the relaxation energies by 1.5% of their mean and the barriers by 5% of theirs. In narrower gaps those were 1.3%, 7% and 27%, the last mostly in a few cases. Cross-sections typically moved under twofold, but at worst by over 10⁵ (in Ge). By the later, fuller set of those repeats, about one in nine distances between the minima, and one in seven Huang–Rhys factors, moved by 10% or more. Searching 26 crossings in all coordinates changed their barriers by about 20% of their mean, and lowered 5 by over 0.1 eV. In a small cell, VASP's HSE06 repeated 172 sums of the two relaxation energies to 0.3% of their mean in the wider gaps, and to 0.5% in the narrower. In one more it ended in another electronic state, and was 55% higher. A barrier that rests on an extended curve is rough. Searching 61 defects again, with three times the random moves, found a lower state at 7 of their 183 stable charges (4%).", "definitions": "Q is the mass-weighted distance along the straight line from the higher charge's minimum (x = 0) to the lower's (x = 1). A charge's relaxation energy is its energy at the other's structure above its own minimum. Its phonon energy is from the cell's curvature along Q about that minimum, and its Huang–Rhys factor counts the phonons in its relaxation. A barrier on the curves is the least classical energy at which the two states meet, with the carrier at its band's edge. Tunnelling or a crossing off the line can make a real activation energy far lower, and a repulsive centre's field adds to it. Marcus's is (released − λ)²/4λ, for the mean relaxation energy λ, where the two are within twofold. A capture is inverted if it releases more than the final charge's relaxation energy. Light's energies are vertical ones, between the level and that band's edge. They're given where they lie in the gap and both charges keep the carrier on the defect, and don't show that it glows. A width is at half height, for a Gaussian. It takes one vibration along the line for all those in the cell, and so is narrower than they would give wherever soft and stiff ones both take part. A cross-section is for direct capture by many phonons alone, into one final structure, and is the coefficient over √(3kT/m), with the density-of-states mass. It leaves out capture through excited or hydrogen-like states, other vibrations, Auger capture and light, so a real one can be far larger. The carrier is taken to be in its band, though many oxides trap holes by themselves. A host's atom between the sites, with an empty site beside it, has sometimes just swung aside by about 1 Å, with its bonds whole. A small v is a vacancy.", "notes_with_values_in_HSE06_unless_they_name_another_method": ["In this host HSE06 traps a hole with no defect, about 0.35 eV from its band's edge. So a defect binds one only by as much as its level is deeper than that.", "Some of these results are doubtful; see the notes after them."], "band_gap_eV": {"HSE06": 5.62, "DD-r²SCAN": 6.33, "HISS": 6.49, "r²SCAN": 4.47}, "level_above_valence_band_eV": {"HSE06": 5.15, "DD-r²SCAN": 5.5, "HISS": 5.84, "r²SCAN": 4.31}, "distance_between_the_minima_u½Å": {"HSE06": 2.07, "DD-r²SCAN": 1.87, "HISS": 1.74, "r²SCAN": 1.94}, "longest_move_of_an_atom_Å": {"HSE06": 0.19, "DD-r²SCAN": 0.18, "HISS": 0.16, "r²SCAN": 0.18}, "part_of_each_relaxation_energy_from_ions_beyond_the_cell_eV": 0.29, "states": [{"charge": -1, "net_spin_μB": 1, "structure_in_HSE06": "One Al lies on a 7-fold site of Hf, with 6 O at 1.90 to 2.12 Å. One Ta lies on a 7-fold site of Hf, with 7 O at 1.99 to 2.39 Å. Those two atoms are 3.69 Å apart.", "relaxation_energy_eV": {"HSE06": 0.94, "DD-r²SCAN": 0.98, "HISS": 1.03, "r²SCAN": 0.82}, "phonon_energy_meV": {"HSE06": 37, "DD-r²SCAN": 42, "HISS": 46, "r²SCAN": 36}, "Huang_Rhys_factor": {"HSE06": 21.0, "DD-r²SCAN": 20.0, "HISS": 20.0, "r²SCAN": 18.0}}, {"charge": -2, "net_spin_μB": 2, "structure_in_HSE06": "One Al lies on a 7-fold site of Hf, with 6 O at 1.90 to 2.08 Å. One Ta lies on a 7-fold site of Hf, with 7 O at 2.07 to 2.38 Å. Those two atoms are 3.75 Å apart.", "relaxation_is_a_rough_one_from_an_extended_curve_in": "r²SCAN", "relaxation_energy_eV": {"HSE06": 0.79, "DD-r²SCAN": 0.87, "HISS": 0.94, "r²SCAN": 0.63}, "phonon_energy_meV": {"HSE06": 34, "DD-r²SCAN": 39, "HISS": 44, "r²SCAN": 31}, "Huang_Rhys_factor": {"HSE06": 18.0, "DD-r²SCAN": 18.0, "HISS": 18.0, "r²SCAN": 15.0}}], "electron_capture": {"reaction": "Al_Hf–Ta_Hf(-1) + e⁻ → Al_Hf–Ta_Hf(-2)", "centre": "repulsive", "energy_released_eV": {"HSE06": 0.47, "DD-r²SCAN": 0.83, "HISS": 0.66, "r²SCAN": 0.16}, "barrier_on_the_curves_eV": {"HSE06": 0.04, "DD-r²SCAN": 0.0, "HISS": 0.03}, "Marcus's_barrier_eV": {"HSE06": 0.05, "DD-r²SCAN": 0.0, "HISS": 0.03, "r²SCAN": 0.11}, "absorbed_light_that_frees_the_carrier_eV": {"HSE06": 1.4, "DD-r²SCAN": 1.82, "HISS": 1.69, "r²SCAN": 0.98}, "direct_multiphonon_cross_section_at_300_K_cm²": {"HSE06": 8.3e-18, "DD-r²SCAN": 2.9e-17, "HISS": 9.4e-18, "r²SCAN": 7.3e-19}, "its_range_among_the_hybrids_in_decades": 0.5, "in_HSE06": {"coupling_eV_per_u½Å": 0.013, "coupling_taken_at": "Al_Hf–Ta_Hf(-2)", "Sommerfeld_factor_at_300_K": 0.015, "coefficient_at_300_K_cm³_per_s": 7.2e-11, "cross_section_cm²": {"150 K": 2.1e-18, "450 K": 1.6e-17}, "its_activation_energy_near_300_K_eV": 0.05}}, "hole_capture": {"reaction": "Al_Hf–Ta_Hf(-2) + h⁺ → Al_Hf–Ta_Hf(-1)", "centre": "attractive", "energy_released_eV": {"HSE06": 5.15, "DD-r²SCAN": 5.5, "HISS": 5.84, "r²SCAN": 4.31}, "barrier_rests_on_an_extended_curve_in": "HSE06, DD-r²SCAN, HISS and r²SCAN", "barrier_on_the_curves_eV": {"HSE06": "over 2.5", "DD-r²SCAN": "over 2.5", "HISS": "over 2.5", "r²SCAN": "over 2.5"}, "Marcus's_barrier_eV": {"HSE06": "over 2.5", "DD-r²SCAN": "over 2.5", "HISS": "over 2.5", "r²SCAN": "over 2.5"}, "emitted_light_eV": {"HSE06": 4.21, "DD-r²SCAN": 4.51, "HISS": 4.81, "r²SCAN": 3.49}, "its_width_at_0_K_eV": {"HSE06": 0.49, "HISS": 0.55, "r²SCAN": 0.46}, "doubts_on_the_cross_section": "In HSE06 the capture releases over three times its relaxation energy, where one vibration gives far too little, and other routes usually take over. An attractive centre often captures much faster through its hydrogen-like states.", "direct_multiphonon_cross_section_at_300_K_cm²": {"HSE06": "under 1e-24", "DD-r²SCAN": "under 1e-24", "HISS": "under 1e-24", "r²SCAN": "under 1e-24"}, "in_HSE06": {"coupling_eV_per_u½Å": 0.002, "coupling_taken_at": "Al_Hf–Ta_Hf(-1)", "Sommerfeld_factor_at_300_K": 18.0}}, "agreement_between_methods": {"the_level_lies": {"in the gap's upper half": "HSE06, DD-r²SCAN, HISS and r²SCAN"}, "the_lower_barrier_on_the_curves_is": {"the electron's": "HSE06, DD-r²SCAN, HISS and r²SCAN"}, "the_electron's_capture_is": {"not inverted": "HSE06, DD-r²SCAN, HISS and r²SCAN"}, "the_hole's_capture_is": {"inverted": "HSE06, DD-r²SCAN, HISS and r²SCAN"}, "range_of_λ_among_the_hybrids_as_percent_of_its_mean": 13}, "atoms_in_HSE06": {"orbital_that_takes_the_carrier": "By Löwdin's projections at x = 0.5 and one k-point, which can make like atoms differ, it has 62% on Ta1 (mostly d) and 8% on Zr1 (mostly d), and 3% on the half of the atoms that is furthest from the defect.", "bonds_and_near_distances_that_change_most_Å_from_-1_to_-2": ["O14–Zr1 2.387 → 2.552", "Hf1–O8 2.313 → 2.161", "Zr1–O2 2.143 → 2.048", "O8–Ta1 2.063 → 2.149", "O4–Ta1 1.986 → 2.070", "O2–Ta1 2.160 → 2.229"], "columns": "atom | place at x = 0, in Å from the defect's middle | move to x = 1, in Å | moments at x = 0 and 1, in μB | Bader charges likewise", "nearest_atoms": ["Al1 | 1.36 -1.25 0.04 | 0.02 -0.03 0.02 | 0.00 0.01 | 2.59 2.58", "Ta1 | -1.36 1.25 -0.04 | 0.02 0.04 -0.03 | 0.71 1.27 | 2.68 2.29", "O1 | 1.72 -0.34 1.67 | 0.01 -0.01 0.01 | 0.00 0.00 | -1.46 -1.46", "O2 | 0.31 0.11 -0.82 | 0.03 -0.07 -0.02 | 0.03 0.05 | -1.46 -1.46", "O3 | 2.89 -0.33 -0.79 | 0.03 -0.03 0.02 | 0.00 0.00 | -1.45 -1.45", "O4 | -0.93 0.37 1.69 | 0.03 -0.03 0.03 | 0.00 0.02 | -1.34 -1.35", "O5 | -2.33 -0.33 -0.84 | -0.02 -0.04 0.02 | 0.03 0.04 | -1.36 -1.37", "O6 | -0.08 -2.29 1.00 | 0.01 -0.03 -0.01 | 0.00 0.00 | -1.46 -1.46", "O7 | 2.10 -2.60 -1.30 | 0.00 -0.01 0.00 | 0.00 0.00 | -1.46 -1.46", "O8 | -0.41 2.57 -1.32 | 0.10 0.16 0.01 | 0.02 0.06 | -1.38 -1.41", "O9 | 2.48 -2.66 1.16 | 0.00 0.00 -0.01 | 0.00 0.00 | -1.42 -1.43", "O10 | -2.80 2.29 1.16 | -0.04 0.01 0.00 | 0.03 0.03 | -1.38 -1.38", "O11 | -0.17 2.71 1.20 | -0.01 0.03 0.02 | 0.03 0.04 | -1.38 -1.39", "O12 | -3.02 2.32 -1.37 | 0.00 0.01 -0.02 | 0.01 0.02 | -1.37 -1.38", "Zr1 | 0.87 1.23 -2.56 | -0.08 -0.04 0.08 | 0.01 0.12 | 2.73 2.67", "O13 | -0.89 0.30 -3.40 | 0.00 -0.06 -0.06 | 0.00 0.02 | -1.37 -1.38", "Hf1 | 1.20 3.68 -0.09 | 0.01 -0.01 -0.01 | 0.01 0.03 | 2.77 2.77", "Zr2 | -1.76 -1.37 2.41 | 0.01 0.02 0.00 | 0.00 0.02 | 2.74 2.72", "O14 | 2.49 2.35 -3.91 | 0.02 0.03 -0.02 | 0.00 0.00 | -1.39 -1.38"]}, "curves_in_HSE06": {"columns": "x | Q in u½Å | the cell's energy in eV above its own minimum, of Al_Hf–Ta_Hf(-1) | of Al_Hf–Ta_Hf(-2). Brackets mark a point that the curve leaves out, as one charge's electrons are changing their state there or before it, and a dash one that wasn't obtained.", "points": ["-1.90 | -3.93 | 2.429 | –", "-1.39 | -2.88 | 1.397 | –", "-0.92 | -1.89 | 0.603 | –", "-0.45 | -0.92 | 0.142 | (0.732)", "0.00 | 0.00 | 0.000 | 0.508", "0.25 | 0.52 | 0.044 | 0.304", "0.50 | 1.03 | 0.176 | 0.141", "0.75 | 1.55 | 0.390 | 0.036", "1.00 | 2.07 | 0.652 | 0.000", "1.50 | 3.09 | 1.365 | 0.153", "1.97 | 4.08 | (2.367) | 0.614", "2.45 | 5.06 | (3.707) | 1.412", "2.93 | 6.07 | – | 2.612"]}, "host_crystal": {"primitive_cell_Å": ["0.0000 5.0511 0.0000", "-0.0077 0.0000 5.0781", "5.2654 0.0000 -0.0080"], "supercell_matrix": [[-2, 1, -1], [1, -2, -1], [-1, -2, 1]], "nearest_image_Å": 12.5, "means_over_directions_in_r²SCAN": {"optical_permittivity": 4.88, "static_permittivity": 23.6, "mean_longitudinal_optical_phonon_meV": 83}, "masses_of_one_band_and_valley_in_HSE06": {"electron": {"density_of_states": 1.8, "harmonic_mean": 1.8}, "hole": {"density_of_states": 2.5, "harmonic_mean": 1.7}}}, "notes_on_the_results": {"notes_with_values_in_HSE06_unless_they_name_another_method": ["This Al_Hf–Ta_Hf(-1) lies 0.06 eV above the lowest that was found at that charge, and so is metastable. The level between the two charges' lowest states is at 5.21 eV from the valence band's edge.", "In the search for starts Al_Hf–Ta_Hf(-2) had another spin within 0.1 eV, so its spin is undecided.", "In the search for starts this pair at -2 lay above its separated parts at every Fermi level, so there it isn't bound, and would last only while they can't move.", "In DD-r²SCAN the carrier changes its orbital on the defect between the minima. The curves keep to one orbital, so barriers beyond that change are less sure."]}, "run_times": ["HSE06 relaxation and search for lower electronic states in our DFT code, 4 runs (144 atoms): 39 to 111 s each on one H100.", "HSE06 in our DFT code: both charges' relaxations, the points of both curves, and the searches for lower electronic states (144 atoms): 336 s on one H100.", "HSE06 relaxation of the perfect supercell, and band edges in the primitive cell, in our DFT code (144 atoms): 24 s on one H200.", "HSE06 electron–phonon couplings with the band edges in our DFT code (144 atoms): 199 s on one H100.", "DD-r²SCAN in our DFT code: both charges' relaxations, the points of both curves, and the searches for lower electronic states (144 atoms): 350 s on one H100.", "DD-r²SCAN relaxation of the perfect supercell, and band edges in the primitive cell, in our DFT code (144 atoms): 24 s on one H200.", "HISS in our DFT code: both charges' relaxations, the points of both curves, and the searches for lower electronic states (144 atoms): 448 s on one H100.", "HISS relaxation of the perfect supercell, and band edges in the primitive cell, in our DFT code (144 atoms): 34 s on one H200.", "r²SCAN in our DFT code: both charges' relaxations, the points of both curves, and the searches for lower electronic states (144 atoms): 1,352 s on 32 vCPUs (Intel Xeon 6975P-C).", "r²SCAN relaxation of the perfect supercell, and band edges in the primitive cell, in our DFT code (144 atoms): 17 s on 32 vCPUs (AMD EPYC)."]}